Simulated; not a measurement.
{"formula": "Sc2S3", "space_group": "P-1", "property": "doping limits", "method": {"name": "r²SCAN supercells of the charged native defects, at one k-point, corrected for their size, and set against HSE06's band edges", "program": "VASP 6.6.1, with our DFT code for the band edges and the permittivity, and pydefect 0.10.1 for the correction", "known_error": "Where two crystals' limits differed by 0.75 eV or more, the one with the lower value had reached the higher measured carrier density in 26 of 26 p-type pairs, mostly against three oxides, and 36 of 47 n-type ones, and in wide gaps the limits can be too hopeful by 0.7 eV or more."}, "notes": ["A limit is the Fermi level at which the first of these native defects costs nothing, and says nothing of whether a dopant dissolves or is shallow.", "The remaining notes are on the crystal's structure and ground state.", "The gap in r²SCAN is typically 20 to 30% too narrow, by our tests."], "caution": "The crystal's structure or ground state is in some doubt; see the notes after the results.", "structure": {"cell": {"a": 6.41, "b": 6.409, "c": 12.266, "alpha": 79.98, "beta": 85.02, "gamma": 60.04}, "sites": [["Sc", "1a", 0, 0, 0], ["Sc", "1g", 0, 0.5, 0.5], ["Sc", "2i", 0.3324, 0.3327, 0], ["Sc", "2i", 0.3329, 0.8409, 0.4778], ["Sc", "2i", 0.3349, 0.7474, 0.7531], ["S", "2i", 0.0086, 0.7069, 0.8806], ["S", "2i", 0.0258, 0.1134, 0.6186], ["S", "2i", 0.3214, 0.4858, 0.6185], ["S", "2i", 0.3335, 0.0309, 0.8806], ["S", "2i", 0.343, 0.6171, 0.1213], ["S", "2i", 0.3467, 0.218, 0.3815]], "relaxed_in": "r²SCAN", "starting_structure": "a guess, made by putting other elements into another crystal's structure, and relaxing or resizing it with learned potentials"}, "values": {"host_band_gap_eV": 2.23, "p_type_limit_above_valence_band_eV": 0.69, "n_type_limit_below_conduction_band_eV": -0.19, "growth_for_these_limits": "the best for each doping"}, "ground_state": {"method": "r²SCAN", "program": "our DFT code", "energy_above_hull_meV_per_atom": 12, "magnetic_order": "none"}, "notes_on_the_results": {"notes": ["The limits are from vacancies of Sc and S; interstitial Sc and S; the antisites S on Sc and Sc on S. Of the sites of Sc and S, only three each were calculated. Net charges are in brackets, with any spin. With its electrons paired, each is taken at its usual charges, or, if it has none, at growing charges of both signs, up to one that is too great for it, and beyond 4 only as far as its ions' full charges lead. Unpaired electrons are tried where one of those states has a level for them. A listed state needn't be the defect's stable one anywhere in the gap, and at a high charge may include carriers that the host traps beside it. The supercell has 60 atoms, and its images lie 11.1 Å apart. There, at one mean-value k-point, away from Γ, VASP relaxed 78 defect structures with PBEsol, and then, with r²SCAN, each defect's best at each charge that it held. A relaxation stops, often at its first step in the second functional, once it is predicted to gain under 4 meV more in the first or 8 meV in the second, and that gain is counted. One that runs out of steps may have up to 50 meV left. The size correction (after Kumagai and Oba) uses a static permittivity of 19 to 20 by axis.", "Aligned by the mean electrostatic potential, HSE06's valence-band top lies 0.30 eV below r²SCAN's, and its conduction-band bottom 0.32 eV above r²SCAN's, whose gap is 1.61 eV with the supercell's settings. The chemical potentials are bounded by the crystal's competing phases, calculated in our DFT code with r²SCAN at 0 K. Any lower form of its own formula is ignored.", "p-type limit: 0.69 eV, counted from the valence-band top into the gap. With the Fermi level there, interstitial Sc (3+) costs nothing. This is in the growth that favours p-type doping most, with chemical potentials, counted from the elements at 0 K, of −5.46 eV for Sc and 0.00 eV for S, in equilibrium with elemental S.", "In that growth, with the Fermi level at the valence-band top, the formation energies, in the order in which the donors would pin it, are −2.06 eV for interstitial Sc (3+), 0.19 eV for Sc on S (5+), 1.12 eV for Sc on S (4+, spin 1/2), 0.62 eV for the S vacancy (2+), 2.36 eV for Sc on S (3+), 0.93 eV for S on Sc (+), 4.73 eV for Sc on S (2+, spin 1/2) and 6.78 eV for Sc on S (+). Interstitial Sc (3+) has 6 S at 2.57 to 2.60 Å.", "n-type limit: −0.19 eV, counted from the conduction-band bottom into the gap, and so inside the band. Only with the Fermi level there would the Sc vacancy (3−) cost nothing. By HSE06's edges that is too near the edge to tell whether n-type doping is hindered. This is in the growth that favours n-type doping most, with chemical potentials, counted from the elements at 0 K, of −2.86 eV for Sc and −1.73 eV for S, in equilibrium with solid Sc₃S₄ (structure by analogy). The limit depends on how stable solid Sc₃S₄ really is, for which only a predicted structure was used.", "In that growth, with the Fermi level at the conduction-band bottom, the formation energies, in the order in which the acceptors would pin it, are 0.56 eV for the Sc vacancy (3−), 3.44 eV for S on Sc (3−), 4.64 eV for S on Sc (2−, spin 1/2) and 5.49 eV for S on Sc (−). Around the Sc vacancy (3−), its 6 nearest S (at first 2.56 to 2.59 Å away) move about 0.1 Å outwards.", "S on Sc (3+) and S on Sc (2+) are left out, since each doesn't hold that charge here, and takes electrons from the valence band or from distant atoms. The S vacancy (2−), the S vacancy (−), interstitial S (2−), interstitial S (−), S on Sc (5−), S on Sc (4−) and Sc on S (−) are left out, since each doesn't hold that charge here, and gives electrons to the conduction band or to distant atoms. Whether a defect holds a charge was tested only in PBEsol or r²SCAN, so a state that is left out might be held with the Fermi level between r²SCAN's band edge and HSE06's. The n-type limit lies beyond r²SCAN's own band edge, so such a state could pin the Fermi level sooner. A hole or an electron in a wide orbital that is made of a band's own states is taken to move with that band's edge from r²SCAN to HSE06. The formation energies above include that change, which is 0.64 eV for Sc on S (+) and 0.32 eV for Sc on S (2+, spin 1/2).", "The remaining notes are on the crystal's structure and ground state.", "The crystal lies 12 meV per atom above another structure of this formula, one from the Materials Project in space group Fddd."]}, "run_times": {"this_property": ["Our DFT code, r²SCAN single point (20 atoms, 24 k-points): 12 s on 4 vCPUs (AMD EPYC).", "Our DFT code, HSE06 single point with band energies (20 atoms, 30 k-points, bands at 5 k-points): 3.9 min on 32 vCPUs (AMD EPYC).", "Our DFT code, r²SCAN single point with band energies (20 atoms, 60 k-points, bands at 4 k-points): 14 s on 16 vCPUs (AMD EPYC).", "Our DFT code, r²SCAN DFPT Γ-point phonons, permittivity and Born charges with their ground state (20 atoms, 40 k-points, further k-points of its own for the field's response): 1.8 min on 16 vCPUs (AMD EPYC).", "pydefect, finite-size charge corrections, 92 runs: 2 to 3 s each on 4 vCPUs, summing to 3.7 min.", "Its runs, timed or not, include those on the perfect crystal, and any on an element, but not those behind its hull of competing phases."]}}